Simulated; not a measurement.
{"formula": "MgZr2Co3", "space_group": "P4/mmm", "property": "plasma frequency and Fermi velocity", "method": {"name": "r²SCAN", "program": "The DFT code and BoltzTraP2 26.3.1", "known_error": "In our tests on 28 metals, its plasma frequencies missed the measured ones by 13% in the median and were mostly too high, most of all in the magnets Fe and FeSn, at 1.7 and 2.6 times the measured."}, "notes": ["BoltzTraP2 interpolated the bands from 1764 irreducible k-points. The sums over the Fermi surface are at 300 K, without spin–orbit coupling. The plasma frequency is Drude's, unscreened. All electrons are taken to have one mean free path λ, which isn't calculated. Correlations that make electrons heavier are left out.", "These are the figures of the magnetic order that is given, and can change much with that order.", "The remaining notes are on the crystal's structure and ground state.", "r²SCAN puts the magnetic metals Cr, Fe and Co too low in energy beside many of their compounds, so one that has been made can seem unstable, most of all where that element is among its competing phases.", "r²SCAN can give a metal moments that are too large, or that the real one lacks, and can choose the wrong order."], "structure": {"cell": {"a": 3.187, "c": 9.389}, "sites": [["Mg", "1a", 0, 0, 0], ["Zr", "2g", 0, 0, 0.3251], ["Co", "1d", 0.5, 0.5, 0.5], ["Co", "2h", 0.5, 0.5, 0.1711]], "relaxed_in": "r²SCAN", "starting_structure": "a calculated one from the Alexandria database"}, "values": {"plasma_frequency_eV": 3.24, "rms_fermi_velocity_1e5_m_per_s": 4.18, "resistivity_times_mean_free_path_1e-16_ohm_m2": 21.2, "lowest_plasma_frequency_eV": 2.31, "highest_plasma_frequency_eV": 3.61, "resistivity_times_mean_free_path_along_best_axis_1e-16_ohm_m2": 16.9, "resistivity_times_mean_free_path_along_worst_axis_1e-16_ohm_m2": 43.5}, "ground_state": {"method": "r²SCAN", "program": "dft", "energy_above_hull_meV_per_atom": 57, "magnetic_order": "antiferromagnetic"}, "notes_on_the_results": {"notes": ["The plasma frequency is 3.61 eV in the ab plane and 2.31 along c, with a root mean square of 3.24. On their own k-mesh, these sums have 0.36 states per eV and atom at the Fermi level.", "The resistivity times λ is 16.9 × 10⁻¹⁶ Ω m² in the ab plane and 43.5 along c, with a harmonic mean of 21.2."]}, "run_times": {"this_property": ["r²SCAN single point with band energies, 13 runs (12 atoms, 484 k-points, spin-polarised): from 11 s (bands at 57 k-points) to 42 s (bands at 320 k-points) on 16 vCPUs (AMD EPYC), summing to 6.0 min.", "BoltzTraP2, band interpolation and Boltzmann transport, 5 runs (12 atoms, 12 bands): from 4 s (57 irreducible k-points) to 30 s (1,764 irreducible k-points) on 4 vCPUs (AMD EPYC), summing to 55 s.", "Together these used 99 vCPU-minutes."]}}